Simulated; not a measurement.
{"formula": "Ba2MnO3", "space_group": "C2/c", "property": "relaxed structure and formation energy", "method": {"name": "r²SCAN+U (U = 1.7 eV on Mn)", "program": "dft", "known_error": "On oxides and halides with a U in our tests, it missed measured formation enthalpies by 0.03 eV per atom and volumes by 1% on average. Its competing phases and elements may have used any of our builds. Put on one zero, their energies agreed within 0.13 meV per atom in nine of ten, but about one magnetic run in fifty ended in another state."}, "notes": ["The hull is built from a list of measured and predicted phases of these elements, in the same method. Most of those were relaxed by a learned potential and then loosely by DFT, which in a few left the potential's cell as it was.", "The energies of the metals with a U, and of O₂, F₂ and Cl₂, each have a shift that is fitted to measured formation enthalpies.", "A label such as Ba1 counts that element's sites, in the structure's order.", "The formation energy is relative to bcc Ba, Mn's fitted energy and O₂'s fitted energy.", "Our list of phases has no other structure of this formula, so none was compared.", "In our tests on oxides of divalent Mn or Ni, the gap in r²SCAN with a U was mostly too narrow, by up to 1.8 eV.", "r²SCAN+U can choose the wrong magnetic order, or give one to a crystal that really has none."], "values": {"formation_energy_eV_per_atom": -2.603, "energy_above_hull_meV_per_atom": 0, "band_gap_eV": 2.74, "gap_is_direct": false, "least_direct_gap_eV": 2.78, "density_g_per_cm3": 5.86, "volume_Å3_per_atom": 17.83, "magnetic_order": "antiferromagnetic", "kind_of_order_is_decided_in_this_method": true, "net_moment_μB_per_formula_unit": 0.0, "dimensions_of_bonding": 3, "is_polar": false, "nearest_neighbours_Å": {"Mn–O": 2.02, "Ba–O": 2.67}, "neighbours": {"Ba1 and Ba2": "7 O at 2.67 to 3.22 Å", "Mn": "4 O (1 at 2.02, 2 at 2.03 and 1 at 2.05 Å) [MnO₄, with angles of 97 to 132°]", "O1": "2 Mn at 2.02 Å (179° apart) and 4 Ba (2 at 2.85 and 2 at 2.93 Å)", "O2": "2 Mn at 2.03 Å (102° apart) and 4 Ba (2 at 2.80 and 2 at 2.81 Å)", "O3 and O4": "1 Mn at 2.03 to 2.05 Å and 5 Ba (4 at 2.67 to 2.87 and 1 at 3.14 to 3.22 Å)"}, "shortest_distances_of_other_pairs_Å": {"Mn–Mn": 3.16, "Ba–Mn": 3.28, "Ba–Ba": 3.56}, "lowest_mixture_of_other_formulas": [{"formula": "BaMnO2", "space_group": "P3_121", "share_of_atoms": 0.667, "formation_energy_eV_per_atom": -2.459, "structure_is_by_analogy": true}, {"formula": "BaO", "space_group": "Fm-3m", "share_of_atoms": 0.333, "formation_energy_eV_per_atom": -2.833, "structure_is_from": "the Materials Project"}], "energy_above_that_mixture_meV_per_atom": -20}, "measured": ["Measured at an unlisted temperature, in space group Cc: a = 5.846 Å, b = 11.579 Å, c = 12.707 Å and β = 93.74° (Sander and Müller-Buschbaum, Zeitschrift für anorganische und allgemeine Chemie, 1981; COD 2002251). The relaxed volume is 0.3% smaller. The relaxed crystal is more symmetric than the measured one: its cell's shape differs by strains of up to 0.3%, and its atoms are displaced by up to 0.19 Å.", "Measured on Ba2MnO3 (Cc): volume 17.88 Å³/atom (diffraction)."], "structure": {"cell": {"a": 5.825, "b": 11.6, "c": 12.696, "beta": 93.76}, "sites": [["Ba", "8f", 0.2292, 0.2056, 0.3498], ["Ba", "8f", 0.2353, 0.1052, 0.9262], ["Mn", "8f", 0.2156, 0.4967, 0.8323], ["O", "4e", 0, 0.005, 0.25], ["O", "4e", 0, 0.3929, 0.25], ["O", "8f", 0.1842, 0.3268, 0.8683], ["O", "8f", 0.2276, 0.0979, 0.5357]], "relaxed_in": "r²SCAN+U (U = 1.7 eV on Mn)", "before_relaxation": {"source": "a measured one from the Crystallography Open Database", "space_group": "Cc", "cell": {"a": 5.846, "b": 11.579, "c": 12.707, "beta": 93.74}, "sites": [["Ba", "4a", 0, 0.1046, 0], ["Ba", "4a", 0.006, 0.2072, 0.4211], ["Ba", "4a", 0.0269, 0.3941, 0.1478], ["Ba", "4a", 0.0505, 0.2945, 0.7216], ["Mn", "4a", 0.044, 0.0024, 0.2372], ["Mn", "4a", 0.4821, 0.0038, 0.4022], ["O", "4a", 0.036, 0.413, 0.5431], ["O", "4a", 0.078, 0.166, 0.2041], ["O", "4a", 0.27, 0.103, 0.8201], ["O", "4a", 0.285, 0.491, 0.8301], ["O", "4a", 0.435, 0.187, 0.4391], ["O", "4a", 0.495, 0.393, 0.1131]]}}, "notes_on_the_results": {"notes": ["DFT reaches this structure both by itself and after a learned potential has taken the relaxation's first steps. No distortion of lower symmetry was looked for, except any that an order of spins or orbitals brings, so the crystal may be unstable against one.", "The crystal's relaxation began in space group Cc with 24 atoms in the primitive cell, and ended within 0.03 Å of the higher symmetry of space group C2/c.", "Through its 7 O, Ba1 shares faces with 2 Ba, edges with 7 Ba and 3 Mn, and corners with 5 Ba and 3 Mn. Through its 7 O, Ba2 shares a face with 1 Ba, edges with 8 Ba and 4 Mn, and corners with 7 Ba and 1 Mn. Through its 4 O, Mn shares edges with 7 Ba, and corners with 4 Ba and 2 Mn (Mn–O–Mn 102 to 179°).", "The relaxed crystal is itself among the listed phases, one from the Materials Project, and the Materials Project or the COD lists a sample in its space group.", "Occupations of the d shells' natural orbitals, out of 1 for each spin, with U = 1.7 eV on Mn: Mn, majority 0.99 × 3, 0.97, 0.95 and minority 0.12, 0.10, 0.08, 0.06 × 2.", "The band gap is indirect, from a point near k = (0.43, 0.05, −0.12) to the zone-boundary point k = (0, 1, 0). The least direct gap lies at Γ. Here k is in the reciprocal axes of the conventional cell."]}, "run_times": {"relaxation_and_ground_state": ["The learned potential PET-OMat, first guess at the structure, which DFT may not use (24 atoms): 8 s on 4 vCPUs (AMD EPYC).", "r²SCAN+U single point, 12 runs (spin-polarised): from 13 s (48 atoms, 12 k-points, light settings) to 43 s (24 atoms, 120 k-points) on 16 vCPUs (AMD EPYC), summing to 3.7 min.", "r²SCAN+U single point (24 atoms, 24 k-points, spin-polarised): 45 s on 4 vCPUs (AMD EPYC).", "r²SCAN+U relaxation, 5 runs (24 atoms, spin-polarised): from 20 s (24 k-points, 5 steps) to 49 s (120 k-points, 2 steps) on 16 vCPUs (AMD EPYC), summing to 2.5 min.", "r²SCAN+U single point with band energies, 2 runs (24 atoms, 120 k-points, spin-polarised): 77 s (bands at 38 k-points) and 96 s (bands at 81 k-points) on 16 vCPUs (AMD EPYC).", "Together these used 2.5 vCPU-hours."]}}